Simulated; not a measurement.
{"formula": "Sr2MgPt", "space_group": "Cmcm", "property": "orbital make-up of the electronic states", "method": {"name": "r²SCAN, with Löwdin's projections of the states", "program": "our DFT code", "known_error": "In our tests on 61 crystals, our DFT code and VASP agreed within 0.05 eV on a centre and 1 point on a share nine times in ten, but another choice of orbitals often changes a share by 10 to 60% of itself, and typically moves a centre by 0.1 eV, or by 0.3 for an early metal's d and 0.7 for a metal's p."}, "notes": ["Our DFT code projects the states on free atoms' orbitals, made orthogonal by Löwdin's method, and our own script averages over energy, so counts and shares are approximate.", "A shell's centre is the mean energy of the middle 80% of its filled states, over all its element's atoms, and its marks are the means around their 10% and 90% points. Its count includes its share of the bonds, so a formally empty shell has one too.", "Energies are from the Fermi level, and states are counted down to −12 eV. A shell may have gaps between its marks, so its centre is a mean and needn't be a level. Weight in a distant band can pull a mark far out, and the centre too.", "Densities of states are of both spins, and are converged to about 5%, except beside narrow peaks and in dips. Those at the Fermi level are averaged over about 0.1 eV, so beside a steep edge they take in its tail.", "The rest of the states lies in shells that aren't named, such as most elements' outer s, or in no orbital, as between the atoms. Most metals' empty p shells aren't projected on, so their neighbours' counts and shares take in part of that weight.", "The empty d shell of Sr is projected on for the shares, and not for the counts.", "The d shell of Sr is wide enough to take in part of the neighbours' states, so its weight at the Fermi level can be too high.", "These states are calculated without spin–orbit coupling, which would split Pt 5d."], "structure": {"cell": {"a": 4.097, "b": 12.965, "c": 9.458}, "sites": [["Sr", "8f", 0, 0.139, 0.0654], ["Mg", "4c", 0, 0.4009, 0.25], ["Pt", "4c", 0, 0.772, 0.25]], "relaxed_in": "r²SCAN", "starting_structure": "a calculated one from the Open Quantum Materials Database"}, "values": {"filled_shells": {"Pt 5d": {"electrons_per_atom": 9.6, "centre_eV": -3.04, "lower_mark_eV": -3.4, "upper_mark_eV": -2.6}}, "states_at_the_fermi_level_per_eV_per_atom": 0.67, "mean_states_per_eV_per_atom_in_ranges_from_the_fermi_level": {"−1.5 to 0 eV": 0.41, "−0.3 to 0 eV": 0.58, "0 to 0.3 eV": 0.59, "0 to 1.5 eV": 0.74}, "shares_at_the_fermi_level_percent": {"Sr 4d": 57, "Pt 5d": 5, "the rest": 38}, "states_at_the_fermi_level_per_eV_per_atom_of_its_element": {"Sr 4d": 0.76, "Pt 5d": 0.13}}, "ground_state": {"method": "r²SCAN", "program": "our DFT code", "energy_above_hull_meV_per_atom": 92, "magnetic_order": "none"}, "notes_on_the_results": {"notes": ["Within 1.5 eV of the Fermi level the density of states, per eV and atom and averaged over about 0.1 eV, is highest (0.87) at +1.25 eV. Within 1.5 eV of the Fermi level it is lowest (0.27) at −1.15 eV."]}, "run_times": {"this_property": ["Our DFT code, r²SCAN single point with density of states, 2 runs (8 atoms, 324 k-points, 2,023-point k-mesh for the density of states): 48 to 50 s each on 16 vCPUs (Intel Xeon).", "Of these, the runs added for the analysis of the shells (methods run: r²SCAN) used 13 vCPU-minutes.", "Of these, the runs added for the analysis of the Fermi level (methods run: r²SCAN) used 13 vCPU-minutes.", "A calculation may also rest on runs that weren't added for it."]}}